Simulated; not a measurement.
{"step": "HCOOH* → HCO* + OH*", "covered_by": "hfac*, 3 in the cell, or 1.7 a nm²", "abbreviations": {"hfac": "hexafluoroacetylacetonate, C5HO2F6"}, "face": "Rh(211)", "about": "Part of a network of reactions for the thermal atomic layer deposition of Rh on itself. The slab was cut from the crystal at rev-vdW-DF2's lattice (a = 3.811 Å), and is 8.4 Å thick, with its lowest 50% of atoms held. It has (111) terraces three atoms wide, between (100) steps. In rev-vdW-DF2's tests of this slab with Cl, CO and an adatom, a finer k-mesh than the energies' moved an energy of adsorption by up to 0.02 eV (1.3%), a wider cell (where the site was the same) by 0.006 eV (0.4%), and more held layers by 0.03 eV (1.7%), where the percentages are of those energies' mean size. The clean slab has no moment in rev-vdW-DF2, but r²SCAN+rVV10 has a magnetic state that is 2 meV an atom lower, which isn't used.", "method": "Plane-wave PAW DFT in our DFT code. rev-vdW-DF2 made the structures and vibrations, from starts that learned potentials proposed, and r²SCAN+rVV10, optB88-vdW and RPBE are single points on those structures. optB88-vdW is close kin to rev-vdW-DF2, so their agreement shows little. RPBE has no dispersion, so it binds large fragments too weakly, to the slab and to each other. A star marks what is adsorbed. Energies are electronic, with no zero-point energy unless they say so. PET-MAD ran with D3 dispersion. The slab is Rh120, with its lowest 60 atoms held, in a cell of 1.78 nm² by 27.5 Å, with a dipole correction. Its k-mesh is 2×2 shifted for structures and 2×2 shifted for energies, which are extrapolated from a Gaussian smearing of 0.2 eV. Each energy had a search for lower electronic states. rev-vdW-DF2's also tested for a magnet, and the other methods have spin only where it found one. In a bond or a structure the slab's atoms are marked (s) and the layer's (l), and z is from the slab's highest atom under the layer alone. Atoms count as bonded within 1.22 times the sum of their covalent radii plus 0.1 Å, and hollows of different stacking aren't told apart. Wavenumbers are with the slab held still, so by the reduced mass the stretch of a bond to one of its atoms is too low, by up to about half where that atom is much the lighter. The layer is held still too, so the stretch of a heavy atom's bond to one of its light atoms can be several times too low. The layer's copies are spectators, and whatever the equation names is added to them. Every structure has that same count, which stay whole on the slab but are arranged anew, and its energy is taken against the layer alone, as its own search arranged it, which needn't be the lowest way. What is added can squeeze the spectators into the rest of a small cell, which can cost more than on a wide face at this coverage. Only a metal atom that is added, bare or in a complex, may bond to spectators, and not if one of its ligands is their like. Any other bond to one counts as another species, and so as another step. Whether such a layer would form, or last at a process's temperature, isn't tested here. Each reactant and product is at its lowest found, in a cell of its own with the whole layer.", "the_layer_alone_in_rev-vdW-DF2": {"copies_by_their_bonds": {"C to 1 Rh (×2); O to 1 Rh (×2)": 3}}, "search": "The learned potential PET-MAD began 18 scans and 40 guesses with the bonds half made, tried tops in 64 further arrangements of the spectators, and refined the lowest. DFT tried 3 of its lowest paths, and a lower one may exist. Moves between sites, of the spectators too, are taken to be faster than the step.", "known_errors": ["Against 15 barriers of small molecules on Ru, Rh, Ir and NiAl, derived from measurements (three are those of functionals that match molecular beams, one of them RPBE), the mean absolute error was 0.41 eV (46% of the mean size) in rev-vdW-DF2, 0.50 (55%) in r²SCAN+rVV10, 0.35 (39%) in optB88-vdW and 0.16 (18%) in RPBE. On average rev-vdW-DF2 put the 7 from the gas 0.56 eV (77%) too low, the 5 splittings on the surface 0.29 eV (31%) too low and the 3 recombinations 0.28 eV (22%) too high. In rev-vdW-DF2, 29 differences between them of over 0.2 eV (0.87 on average) were 58% off, and 86% had the right sign. So rev-vdW-DF2 missed our pass mark (0.2 eV and 25%, with differences under 50% off and 85% right in sign). RPBE met it. Trends between faces are barely tested. No measured case had a halogen, a precursor or a large ligand, or was on Mo or a silicide.", "That check is of clean faces. Among spectators only two values were checked, water's binding among O on Ru and CO's barrier to burning among O on Rh (with 0.44 of a layer, against the measured 0.5), and the mean absolute error was 0.18 eV (20% of the mean size) in rev-vdW-DF2, 0.33 (37%) in r²SCAN+rVV10, 0.18 (21%) in optB88-vdW and 0.27 (30%) in RPBE. These are too few for a pass.", "A lower arrangement may exist. A fragment that is no step's reactant has seldom had such a start.", "Of 161 random states and tops on covered faces, a search twice as long from another seed found one lower by over 0.1 eV for 29 (18%), by 1.12 eV at most, and only a higher one for 25. It found one for 1 of the 2 that had none.", "In 14 random cases with no spin in the narrower cells, VASP's r²SCAN+rVV10 gave the saddles' heights over their two ends within 0.008 eV of this program's on average (1.0% of their mean size), and 0.04 eV at worst."], "outcome": "The top is a saddle that was converged on DFT's forces, with a negative curvature along its mode. DFT relaxations from its two sides gave the structures before and after it. Those could stop at 0.05 eV/Å, so either may be a shelf and no true minimum.", "top_above_the_reactants_eV": {"covered": {"rev-vdW-DF2": 0.79, "r²SCAN+rVV10": 0.79, "optB88-vdW": 0.81, "RPBE": 0.99, "range": "0.20 eV, 24% of their mean size (0.02 eV without RPBE)"}, "clean": {"rev-vdW-DF2": 0.65, "r²SCAN+rVV10": 0.61, "optB88-vdW": 0.64, "RPBE": 0.89}}, "top_above_the_free_molecule_eV": {"covered": {"rev-vdW-DF2": -0.34, "r²SCAN+rVV10": -0.58, "optB88-vdW": -0.43, "RPBE": 0.67, "range": "1.25 eV, 248% of their mean size (0.24 eV without RPBE)", "signs": "differ, but only by RPBE's"}, "clean": {"rev-vdW-DF2": -0.35, "r²SCAN+rVV10": -0.59, "optB88-vdW": -0.39, "RPBE": 0.51}}, "top_above_the_products_eV": {"covered": {"rev-vdW-DF2": 1.27, "r²SCAN+rVV10": 1.3, "optB88-vdW": 1.26, "RPBE": 1.48, "range": "0.22 eV, 17% of their mean size (0.04 eV without RPBE)"}, "clean": {"rev-vdW-DF2": 1.19, "r²SCAN+rVV10": 1.41, "optB88-vdW": 1.08, "RPBE": 0.95}}, "reaction_energy_eV": {"covered": {"rev-vdW-DF2": -0.49, "r²SCAN+rVV10": -0.5, "optB88-vdW": -0.45, "RPBE": -0.49, "range": "0.05 eV, 10% of their mean size (0.05 eV without RPBE)", "signs": "agree"}, "clean": {"rev-vdW-DF2": -0.54, "r²SCAN+rVV10": -0.8, "optB88-vdW": -0.45, "RPBE": -0.06}}, "rise_of_the_top_from_the_clean_face_eV": {"rev-vdW-DF2": 0.01, "r²SCAN+rVV10": 0.01, "optB88-vdW": -0.04, "RPBE": 0.15, "range": "0.19 eV, of values near zero (0.05 eV without RPBE)", "signs": "differ, but only by RPBE's"}, "rates": {"about": "By transition-state theory, at kT/h over the highest in free energy of the top and the two sides, with no tunnelling, diffusion or count of equivalent paths. Where two fragments meet, a constant is per site, and is to be multiplied by both coverages. The adsorbate's atoms vibrate harmonically on a rigid slab, with imaginary modes and those under 50 cm⁻¹ raised to that, which understates the entropy of what is loosely bound. They leave out the layer's own vibrations and the entropy of its arrangements.", "°C": [200, 300, 400], "forward": {"rev-vdW-DF2_zero_point_change_to_the_top_eV": -0.1, "rev-vdW-DF2_prefactor_over_the_top_at_300_°C_per_s": "1.3e+12", "log10_rate_constant_per_s": {"rev-vdW-DF2": [4.8, 6.1, 7.1], "r²SCAN+rVV10": [4.7, 6.1, 7.0], "optB88-vdW": [4.6, 5.9, 6.9], "RPBE": [2.6, 4.3, 5.5], "range": [2.2, 1.8, 1.6], "range_without_RPBE": [0.2, 0.2, 0.2]}}, "backward": {"rev-vdW-DF2_zero_point_change_to_the_top_eV": 0.0, "rev-vdW-DF2_prefactor_over_the_top_at_300_°C_per_s": "2.7e+12", "log10_rate_constant_per_s": {"rev-vdW-DF2": [-1.1, 1.3, 3.0], "r²SCAN+rVV10": [-1.3, 1.1, 2.8], "optB88-vdW": [-0.9, 1.4, 3.1], "RPBE": [-3.3, -0.6, 1.4], "range": [2.4, 2.0, 1.7], "range_without_RPBE": [0.4, 0.3, 0.3]}}, "from_the_gas": {"about": "Of an ideal gas that is trapped at every collision, and then either leaves or takes this step, on 15 sites a nm². It assumes a free way to where the path begins, which may be a ready hole in the layer, so the real chance may be orders of magnitude lower.", "collisions_per_site_and_s_at_10_Pa": [12000.0, 11000.0, 10000.0], "log10_chance_per_collision_if_the_way_in_is_free": {"rev-vdW-DF2": [-0.7, -1.2, -1.6], "r²SCAN+rVV10": [0.0, -0.1, -0.2], "optB88-vdW": [-0.2, -0.6, -1.0], "RPBE": [-11.4, -10.1, -9.1], "range": [11.4, 10.0, 8.9], "range_without_RPBE": [0.7, 1.1, 1.4]}}}, "in_rev-vdW-DF2": {"apart": {"HCOOH*": "O to 1 Rh", "HCO*": "C to 1 Rh; O to 1 Rh", "OH*": "O to 2 Rh"}, "along_the_path": {"before": {"eV_against_the_top_on_the_structures_mesh": -0.23, "parting_C2–O4_Å": 1.48, "bonded": "O to 1 Rh (×2); C to 1 Rh"}, "top": {"eV_against_the_top_on_the_structures_mesh": 0.0, "parting_C2–O4_Å": 1.97, "bonded": "O to 1 Rh (×2); C to 1 Rh"}, "after": {"eV_against_the_top_on_the_structures_mesh": -0.29, "parting_C2–O4_Å": 2.88, "bonded": "O to 1 Rh (×2); C to 1 Rh"}}, "at_the_top": {"bonds_to_the_slab_Å": {"O1–Rh(s)": [2.14], "C2–Rh(s)": [2.01], "O4–Rh(s)": [2.02]}, "own_bonds_Å": {"O1–C2": 1.26, "C2–H3": 1.11, "O4–H5": 0.98}, "bader_charge_e": -0.47, "bader_charges_e": {"O1": -1.03, "C2": 0.81, "H3": 0.12, "O4": -0.93, "H5": 0.56}, "work_function_eV": {"the_layer_alone": 5.8, "with_it": 5.72}, "wavenumbers_cm-1": "291i 102 127 192 334 372 432 496 605 780 873 1102 1372 2917 3567", "to_the_nearest_spectators_Å": ["O1–F(l) 2.76", "H5–O(l) 2.79", "H3–F(l) 2.95"], "structure_Å": "O1 0.00 0.00 1.36; C2 1.10 0.56 1.58; H3 1.32 1.03 2.56; O4 2.38 -0.91 1.90; H5 1.84 -1.64 2.29; Rh(s) 0.14 -0.35 -0.75; Rh(s) 2.02 1.37 -0.01; Rh(s) 2.64 -1.24 -0.07; F(l) -2.14 -1.24 2.58; O(l) 2.88 -4.21 1.99; F(l) 4.11 1.95 2.75"}}, "notes": ["Some of the clean face's values are from a cell of another width."], "doubts": ["The barrier to getting through the layer from the gas has no estimate here, and may be what limits this step."], "run_times": ["a search for a fragment's layers with the learned potential PET-MAD (218 atoms): 7,872 s on 16 vCPUs (AMD EPYC).", "anneals by molecular dynamics, and relaxations with a learned potential, and not DFT (162 atoms): 142 s on one shared H100.", "relaxations with a learned potential, and not DFT (162 atoms): 3 s on one shared H100.", "rev-vdW-DF2 relaxation of a slab in our DFT code, 5 runs (162 atoms): 321 to 812 s each on 16 vCPUs (AMD EPYC).", "rev-vdW-DF2 single point on a slab in our DFT code, with a search for lower electronic states, 3 runs (162 to 167 atoms): 86 to 1,057 s each on 16 vCPUs (AMD EPYC, Intel Xeon).", "a search for a fragment's poses with the learned potential PET-MAD (125 atoms): 779 s on 16 vCPUs (AMD EPYC).", "a search for a step's saddles with the learned potential PET-MAD, 2 runs (125 to 167 atoms): 1,231 to 4,181 s each on 16 vCPUs (AMD EPYC, Intel Xeon).", "a search for a fragment's poses among spectators with the learned potential PET-MAD (167 atoms): 877 s on 16 vCPUs (AMD EPYC).", "rev-vdW-DF2 search for a saddle and its ends in our DFT code, with the learned potential PET-MAD choosing the steps (167 atoms): 3,748 s on 16 vCPUs (AMD EPYC).", "r²SCAN+rVV10 single point on a slab in our DFT code, with a search for lower electronic states, 2 runs (162 to 167 atoms): 337 to 538 s each on 16 vCPUs (AMD EPYC).", "optB88-vdW single point on a slab in our DFT code, with a search for lower electronic states, 2 runs (162 to 167 atoms): 103 to 151 s each on 16 vCPUs (AMD EPYC).", "RPBE single point on a slab in our DFT code, with a search for lower electronic states, 2 runs (162 to 167 atoms): 92 to 102 s each on 16 vCPUs (AMD EPYC).", "rev-vdW-DF2 force constants of an adsorbate by finite differences in our DFT code (167 atoms): 1,869 s on 16 vCPUs (AMD EPYC)."]}